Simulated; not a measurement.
{"formula": "Ni4Zn5Ga", "space_group": "C2/m", "property": "plasma frequency and Fermi velocity", "method": {"name": "r²SCAN", "program": "The DFT code and BoltzTraP2 26.3.1", "known_error": "In our tests on 28 metals, its plasma frequencies missed the measured ones by 13% in the median and were mostly too high, most of all in the magnets Fe and FeSn, at 1.7 and 2.6 times the measured."}, "notes": ["BoltzTraP2 interpolated the bands from 1074 irreducible k-points. The sums over the Fermi surface are at 300 K, without spin–orbit coupling. The plasma frequency is Drude's, unscreened. All electrons are taken to have one mean free path λ, which isn't calculated. Correlations that make electrons heavier are left out."], "structure": {"cell": {"a": 12.948, "b": 3.87, "c": 5.792, "beta": 116.14}, "sites": [["Ni", "4i", 0.1724, 0, 0.9169], ["Ni", "4i", 0.4854, 0, 0.2463], ["Zn", "2a", 0, 0, 0], ["Zn", "4i", 0.3234, 0, 0.3604], ["Zn", "4i", 0.3339, 0, 0.8082], ["Ga", "2c", 0, 0, 0.5]], "relaxed_in": "r²SCAN", "starting_structure": "a calculated one from the Alexandria database"}, "values": {"plasma_frequency_eV": 5.08, "rms_fermi_velocity_1e5_m_per_s": 5.6, "resistivity_times_mean_free_path_1e-16_ohm_m2": 11.5, "lowest_plasma_frequency_eV": 4.53, "highest_plasma_frequency_eV": 5.37, "resistivity_times_mean_free_path_along_best_axis_1e-16_ohm_m2": 9.57, "resistivity_times_mean_free_path_along_worst_axis_1e-16_ohm_m2": 14.8}, "ground_state": {"method": "r²SCAN", "program": "dft", "energy_above_hull_meV_per_atom": 59, "magnetic_order": "none"}, "notes_on_the_results": {"notes": ["The plasma frequency is 5.37 eV along b, 5.29 at 14° from c and 4.53 at 14° from the normal to the bc plane, with a root mean square of 5.08. On their own k-mesh, these sums have 0.41 states per eV and atom at the Fermi level.", "The resistivity times λ is 9.57 × 10⁻¹⁶ Ω m² along b, 11.2 at 9° from c and 14.8 at 9° from the normal to the bc plane, with a harmonic mean of 11.5."]}, "run_times": {"this_property": ["r²SCAN single point with band energies, 5 runs (10 atoms, 360 k-points): from 10 s (bands at 320 k-points) to 23 s (bands at 1,074 k-points) on 16 vCPUs (AMD EPYC), summing to 84 s.", "BoltzTraP2, band interpolation and Boltzmann transport, 3 runs (10 atoms, 7 bands): from 8 s (146 irreducible k-points) to 12 s (1,074 irreducible k-points) on 4 vCPUs (Intel Xeon), summing to 31 s.", "Together these used 24 vCPU-minutes."]}}